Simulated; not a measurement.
{"material": "Pm-3m NbO(110) on Fd-3m YIr₂(110)", "family": "joints between two conductors", "design": {"substrate": "YIr2", "film": "NbO", "fit": 1}, "method": "One abrupt interface between two stoichiometric slabs in vacuum, at 0 K, with the film strained to the substrate. Indices are on the axes of each space group's standard setting. Each crystal was relaxed beforehand in r²SCAN+rVV10 in VASP. The learned potential PET-MAD ranked its faces and endings, and with D3 chose the arrangement, and but for magnetic metals and some other magnets set the film's thinning and inner displacements and each slab's far face, which DFT holds as they are. r²SCAN+rVV10 in our DFT code (PAW, 480 eV, dipole correction) relaxed up to 6 Å on each side of the interface, and the same atoms of each slab alone, for up to three pairs of endings. The values are those of the pair with the highest work of separation less the cost of its two cuts, which is the potential's less what the bare slabs gain in DFT.", "check_against_measurements": {"summary": "The works were compared with published values for 30 pairs. The 6 pairs of solid elements, whose values rest on estimated surface energies, were 0.27 J/m² off (root mean square), but the 24 of a metal on a carbide, nitride or boride, mostly measured as liquid drops and then raised by 28% (the median by which the solid metals' calculated surface energies exceed their liquids' measured surface tensions), were 1.3 J/m² too high on average, and their differences hardly beat predicting none (1.15 against 1.26 J/m²). The work functions of 41 faces, nearly all of elements, were 0.31 eV off, and 0.11 eV too low on average. Works between other compounds, and the distance, are unchecked. About a fifth of the library was added after this comparison: most of its magnets, ordered alloys and semimetals, every crystal of over 24 atoms, and those with Pr, Nd or a noble gas.", "properties": {"work of separation": {"bar": "missed, with an error in a change of 1.18 J/m², against a bar of 0.45 and 1.44 for predicting no change", "least_change_taken_as_resolved": "1.45 J/m²"}, "contact potential": {"bar": "missed, with an error in a change of 0.41 eV, against a bar of 0.30 and 0.82 for predicting no change", "least_change_taken_as_resolved": "0.45 eV"}}}, "warnings": ["Nothing tests how far the two crystals would react in time, or whether this interface could be grown. Other faces, endings or oxygen contents can give very different values."], "caution": "Some of these results are doubtful; see the notes after them.", "substrate": {"formula": "YIr2", "space_group": "Fd-3m", "lattice_lengths_A": [7.514, 7.514, 7.514], "face": "(110)", "cells_in_the_ending": 1, "outer_planes_before_relaxing": "Ir₂, Y₂Ir₂ at 1.3 Å, Ir₂ at 2.7 Å", "on_the_relaxed_bare_face": "each element's outermost atom lies at a depth of 0.0 Å for Ir and 0.9 Å for Y", "bare_work_function_eV": 4.53}, "film": {"formula": "NbO", "space_group": "Pm-3m", "lattice_lengths_A": [4.208, 4.208, 4.208], "face": "(110)", "cells_in_the_ending": 1, "outer_planes_before_relaxing": "NbO, NbO at 1.5 Å, Nb₂O₂ at 3.0 Å (the cut goes through a plane of Nb₂O₂, and leaves it partly filled, with NbO)", "on_the_relaxed_bare_face": "each element's outermost atom lies at a depth of 0.0 Å for O and 0.3 Å for Nb", "note": "The lattice lengths are the unstrained crystal's, and the bare levels the strained film's.", "bare_work_function_eV": 2.67}, "fit": "3 cells of NbO(110) on 2 of YIr₂(110), with [1-11] along [001], in 79.8 Å² and 132 atoms; the film is strained by +3.1% and +3.1% in the plane and −2.2% along its normal", "values": {"work_of_separation_J_per_m2": 3.96, "shortest_distance_across_A": 2.21, "contact_potential_eV": -1.86}, "standard_errors": {}, "definitions": {"work_of_separation_J_per_m2": "The energy to part the interface into two relaxed slabs, with the film still strained.", "shortest_distance_across_A": "The shortest distance between an atom of the substrate and one of the film.", "contact_potential_eV": "The film's work function less the substrate's, on the bare faces that join."}, "search": ["the learned potential PET-MAD, with D3's dispersion, relaxed 32 placings of 3 pairs of endings, and has a work of separation of 3.99 J/m² for this one", "YIr₂ ends, before relaxing and in one cell of its face, in Ir₂, Y₂Ir₂ at 1.3 Å, Ir₂ at 2.7 Å", "NbO ends, before relaxing and in one cell of its face, in NbO, NbO at 1.5 Å, Nb₂O₂ at 3.0 Å (the cut goes through a plane of Nb₂O₂, and leaves it partly filled, with NbO)"], "other_endings": ["in the same DFT with YIr₂ ending in Ir, Y₂Ir₂ at 1.3 Å, Ir₂ at 2.7 Å (the cut goes through a plane of Ir₂, and leaves it partly filled, with Ir), which ranks 0.66 J/m² behind: contact potential −1.55 eV and work of separation 3.21 J/m², with a bare work function of 4.21 eV for YIr₂ and O–Y nearest across (its joined cell's furthest atom, of Ir, moved 2.83 Å; less sure, for a rearranged joined cell)", "in the same DFT with YIr₂ ending in Y₂Ir₂, Ir₂ at 1.3 Å, Y₂Ir₂ at 2.7 Å, which ranks 1.45 J/m² behind: contact potential −0.97 eV and work of separation 2.48 J/m², with a bare work function of 3.63 eV for YIr₂ and O–Y nearest across (its joined cell's furthest atom, of Nb, moved 1.75 Å; less sure, for a rearranged joined cell)"], "bonding": "shortest distance across 2.21 Å (O–Ir, the film's atom first); contacts within 1.17 times their covalent radii and 0.7 Å of both atoms' shortest: O–Ir 2.5 per nm² at 2.21–2.35 Å, O–Y 3.8 per nm² at 2.21–2.73 Å, Nb–Ir 25.1 per nm² at 2.47–3.17 Å, Nb–Y 1.3 per nm² at 3.29 Å", "structure": {"cell_A": [[0.0, 7.514, 0.0], [-10.626, 0.0, 0.0], [0.0, 0.0, 38.4]], "symbols": "Y Y Ir Ir Ir Ir Y Y Ir Ir Ir Ir Y Y Ir Ir Ir Ir Y Y Ir Ir Ir Ir Y Y Ir Ir Ir Ir Y Y Ir Ir Ir Ir Y Y Ir Ir Ir Ir Y Y Ir Ir Ir Ir Y Y Ir Ir Ir Ir Y Y Ir Ir Ir Ir Nb O Nb O Nb Nb O O Nb O Nb Nb O O Nb O Nb Nb O O Nb O Nb O Nb O Nb O Nb Nb O O Nb O Nb Nb O O Nb O Nb Nb O O Nb O Nb O Nb O Nb O Nb Nb O O Nb O Nb Nb O O Nb O Nb Nb O O Nb O Nb O", "substrate_atoms": 60, "positions_from_the_learned_potential_A": [[-5.3, 2.04, 7.16], [-2.65, 7.36, 7.16], [-1.32, 4.69, 7.34], [-3.98, 4.7, 7.34], [-2.65, 2.73, 8.31], [-5.31, 6.66, 8.3], [-2.65, 5.63, 9.81], [-5.31, 3.77, 9.81], [-3.98, 0.94, 9.74], [-1.33, 0.94, 9.74], [-5.31, 6.58, 11.03], [-2.65, 2.81, 11.03], [-5.31, 1.88, 12.39], [-2.66, 0.0, 12.39], [-1.33, 4.7, 12.39], [-3.98, 4.7, 12.39], [-2.66, 2.82, 13.72], [-5.31, 6.57, 13.72], [-2.65, 5.57, 14.96], [-5.31, 3.75, 15.04], [-4.02, 0.97, 14.96], [-1.34, 0.97, 15.0], [-5.29, 6.61, 16.4], [-2.76, 2.81, 16.39], [-5.35, 1.93, 17.8], [-2.74, 7.44, 17.38], [-1.32, 4.65, 17.71], [-4.0, 4.69, 17.95], [-2.65, 2.68, 19.07], [-5.46, 6.74, 19.25], [-10.62, 2.04, 7.16], [-7.96, 7.36, 7.16], [-6.63, 4.69, 7.34], [-9.29, 4.7, 7.34], [-7.97, 2.73, 8.31], [-10.62, 6.66, 8.3], [-7.97, 5.63, 9.81], [-10.62, 3.77, 9.81], [-9.29, 0.94, 9.74], [-6.64, 0.94, 9.74], [-10.63, 6.58, 11.03], [-7.97, 2.81, 11.03], [0.0, 1.88, 12.39], [-7.97, 0.0, 12.39], [-6.64, 4.7, 12.39], [-9.3, 4.7, 12.39], [-7.97, 2.82, 13.72], [0.0, 6.57, 13.72], [-8.0, 5.65, 14.97], [-0.01, 3.74, 14.98], [-9.31, 0.93, 15.09], [-6.66, 0.89, 15.1], [-0.07, 6.73, 16.53], [-7.92, 2.79, 16.38], [-0.11, 1.97, 17.7], [-8.01, 7.42, 17.71], [-6.58, 4.74, 17.56], [-9.33, 4.68, 17.39], [-9.11, 1.57, 19.96], [-2.25, 5.06, 20.09], [-2.83, 3.42, 30.85], [-1.19, 1.98, 31.24], [-1.77, 1.13, 29.52], [-1.9, 4.74, 29.73], [-1.02, 5.98, 28.35], [-2.78, 3.49, 28.26], [-0.99, 2.26, 28.1], [-9.9, 4.69, 28.45], [-0.01, 3.57, 26.79], [-3.63, 2.26, 26.79], [-2.71, 3.58, 25.35], [-0.95, 6.06, 25.34], [-9.8, 4.81, 25.34], [-0.95, 2.31, 25.34], [-1.76, 1.06, 23.87], [-1.88, 4.82, 23.89], [-1.0, 6.13, 22.44], [-2.73, 3.56, 22.39], [-0.93, 2.34, 22.4], [-9.85, 4.74, 22.51], [-0.03, 3.69, 20.94], [-3.71, 2.33, 21.06], [-0.12, 6.45, 19.26], [-9.47, 5.07, 19.93], [-6.37, 5.92, 30.85], [-4.73, 4.48, 31.24], [-5.31, 3.63, 29.52], [-5.44, 7.24, 29.73], [-4.56, 0.98, 28.35], [-6.32, 6.0, 28.26], [-4.53, 4.76, 28.1], [-2.82, 7.2, 28.45], [-3.55, 6.07, 26.79], [-7.17, 4.76, 26.79], [-6.25, 6.08, 25.35], [-4.49, 1.05, 25.34], [-2.72, 7.31, 25.34], [-4.49, 4.81, 25.34], [-5.34, 3.52, 23.91], [-5.34, 7.25, 23.88], [-4.51, 1.14, 22.56], [-6.26, 6.03, 22.38], [-4.57, 4.69, 22.4], [-2.72, 7.42, 22.4], [-3.33, 7.29, 20.42], [-6.99, 4.61, 21.09], [-4.9, 4.21, 20.28], [-1.85, 0.64, 19.28], [-9.91, 0.91, 30.85], [-8.28, 6.99, 31.24], [-8.85, 6.14, 29.52], [-8.98, 2.24, 29.73], [-8.1, 3.48, 28.35], [-9.86, 0.99, 28.26], [-8.07, 7.27, 28.1], [-6.36, 2.19, 28.45], [-7.09, 1.06, 26.79], [-0.09, 7.27, 26.79], [-9.79, 1.07, 25.35], [-8.03, 3.56, 25.34], [-6.26, 2.31, 25.34], [-8.03, 7.31, 25.34], [-8.86, 6.03, 23.83], [-8.89, 2.27, 23.92], [-8.01, 3.53, 22.49], [-9.84, 1.0, 22.49], [-7.96, 7.31, 22.35], [-6.32, 2.24, 22.51], [-6.81, 0.92, 20.8], [-10.62, 7.26, 21.14], [-7.95, 3.72, 19.43], [-6.09, 2.6, 19.84]], "relaxed_positions_A": [[-5.3, 2.04, 7.16], [-2.65, 7.36, 7.16], [-1.32, 4.69, 7.34], [-3.98, 4.7, 7.34], [-2.65, 2.73, 8.31], [-5.31, 6.66, 8.3], [-2.65, 5.63, 9.81], [-5.31, 3.77, 9.81], [-3.98, 0.94, 9.74], [-1.33, 0.94, 9.74], [-5.31, 6.58, 11.03], [-2.65, 2.81, 11.03], [-5.31, 1.88, 12.39], [-2.66, 0.0, 12.39], [-1.33, 4.7, 12.39], [-3.98, 4.7, 12.39], [-2.66, 2.82, 13.72], [-5.31, 6.57, 13.72], [-2.65, 5.56, 14.99], [-5.3, 3.76, 15.06], [-4.01, 0.95, 15.0], [-1.35, 0.95, 14.98], [-5.28, 6.59, 16.39], [-2.74, 2.81, 16.37], [-5.33, 1.92, 17.81], [-2.71, 7.44, 17.44], [-1.33, 4.67, 17.67], [-3.96, 4.73, 17.95], [-2.66, 2.65, 19.06], [-5.43, 6.72, 19.24], [-10.62, 2.04, 7.16], [-7.96, 7.36, 7.16], [-6.63, 4.69, 7.34], [-9.29, 4.7, 7.34], [-7.97, 2.73, 8.31], [-10.62, 6.66, 8.3], [-7.97, 5.63, 9.81], [-10.62, 3.77, 9.81], [-9.29, 0.94, 9.74], [-6.64, 0.94, 9.74], [-10.63, 6.58, 11.03], [-7.97, 2.81, 11.03], [0.0, 1.88, 12.39], [-7.97, 0.0, 12.39], [-6.64, 4.7, 12.39], [-9.3, 4.7, 12.39], [-7.97, 2.82, 13.72], [0.0, 6.57, 13.72], [-7.97, 5.65, 14.99], [-0.0, 3.74, 14.99], [-9.31, 0.95, 15.06], [-6.65, 0.91, 15.07], [-0.06, 6.73, 16.5], [-7.91, 2.79, 16.39], [-0.1, 1.99, 17.71], [-8.0, 7.45, 17.68], [-6.58, 4.72, 17.59], [-9.32, 4.71, 17.37], [-9.1, 1.57, 19.94], [-2.24, 5.05, 20.1], [-2.82, 3.4, 30.87], [-1.18, 1.96, 31.27], [-1.75, 1.11, 29.55], [-1.89, 4.72, 29.76], [-1.01, 5.97, 28.37], [-2.77, 3.48, 28.28], [-0.98, 2.24, 28.13], [-9.89, 4.68, 28.48], [0.0, 3.55, 26.81], [-3.62, 2.24, 26.82], [-2.7, 3.56, 25.38], [-0.94, 6.04, 25.37], [-9.79, 4.79, 25.37], [-0.94, 2.29, 25.37], [-1.78, 1.07, 23.9], [-1.85, 4.82, 23.91], [-0.97, 6.09, 22.43], [-2.67, 3.55, 22.4], [-0.9, 2.3, 22.42], [-9.83, 4.78, 22.53], [-0.04, 3.62, 20.99], [-3.72, 2.37, 21.14], [-0.05, 6.38, 19.28], [-9.43, 4.99, 19.98], [-6.36, 5.9, 30.87], [-4.72, 4.46, 31.27], [-5.3, 3.61, 29.55], [-5.43, 7.23, 29.76], [-4.55, 0.96, 28.37], [-6.31, 5.98, 28.28], [-4.52, 4.74, 28.13], [-2.81, 7.18, 28.48], [-3.54, 6.05, 26.81], [-7.16, 4.74, 26.82], [-6.24, 6.06, 25.38], [-4.48, 1.03, 25.37], [-2.71, 7.3, 25.37], [-4.48, 4.79, 25.37], [-5.35, 3.53, 23.94], [-5.32, 7.24, 23.91], [-4.52, 1.11, 22.58], [-6.21, 6.06, 22.35], [-4.59, 4.62, 22.38], [-2.66, 7.46, 22.4], [-3.3, 7.25, 20.43], [-6.95, 4.55, 21.11], [-4.9, 4.18, 20.25], [-1.83, 0.63, 19.34], [-9.9, 0.89, 30.87], [-8.26, 6.97, 31.27], [-8.84, 6.12, 29.55], [-8.97, 2.22, 29.76], [-8.09, 3.46, 28.37], [-9.85, 0.97, 28.28], [-8.06, 7.25, 28.13], [-6.35, 2.17, 28.48], [-7.08, 1.04, 26.81], [-0.08, 7.25, 26.82], [-9.78, 1.05, 25.38], [-8.02, 3.54, 25.37], [-6.25, 2.29, 25.37], [-8.02, 7.3, 25.37], [-8.82, 6.03, 23.86], [-8.86, 2.24, 23.94], [-8.05, 3.51, 22.49], [-9.76, 1.01, 22.45], [-7.95, 7.29, 22.38], [-6.29, 2.25, 22.52], [-6.8, 0.9, 20.84], [-10.59, 7.23, 21.16], [-7.94, 3.71, 19.43], [-6.08, 2.54, 19.82]], "largest_force_eV_per_A": 0.072}, "notes_on_the_results": {"warnings": ["The joined cell has rearranged, moving an atom of Ir in YIr₂ by 2.9 Å and an atom of Nb in NbO by 3.3 Å, and another search could end elsewhere.", "The crystals have begun to react or mix, and the values include that. These atoms have lost at least half of their shortest bonds to their own crystal, and are bonded to the other: 1 Ir of YIr₂ (from Ir to Nb)."]}, "run_times": ["structure search with the learned potential PET-MAD and D3 (132 atoms): 263 s on 16 vCPUs (Intel Xeon).", "r²SCAN+rVV10 relaxation of a slab in our DFT code, 8 runs (60 to 132 atoms): 51 to 770 s each on 16 vCPUs (AMD EPYC, Intel Xeon).", "r²SCAN+rVV10 single point of a slab in our DFT code, 7 runs (60 to 132 atoms): 63 to 329 s each on 16 vCPUs (AMD EPYC)."]}